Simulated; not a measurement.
{"series": "Adatoms on two layers of pseudomorphic Ta on W(110)", "what_changes": "the adatom", "about": "These values are gathered from the members' own records, and the series may have further members that aren't given here. A pair of members is compared in the methods that have both. The methods disagree on it if two put it in opposite orders, each by more than any stated margin, and it's otherwise too close to tell if one is within that margin. Signs are counted likewise. A percentage is null where the mean size is within the margin. Agreement between methods doesn't show that they're right.", "quantities": [{"quantity": "barrier for hopping, in the easiest direction, in eV", "methods_and_checks": ["Plane-wave PAW in the DFT code. Sites and paths were searched on a learned potential that was corrected to each member's first method, and were converged in every semilocal one, while any hybrid's values are single points. A barrier for hopping is the highest saddle on the lowest route that was found from the adatom's lowest site to a copy of it, less that site's energy. On flat faces, mostly of metals, r²SCAN+rVV10's barriers have a median error of 26% against 87 measurements, which misses our mark of 20%. No strained, capped, alloyed or partly covered metal was among them."], "members": [{"member": "Cu", "r²SCAN+rVV10": 0.304, "PBEsol": 0.32, "RPBE": 0.264}, {"member": "Mo", "r²SCAN+rVV10": 0.462, "PBEsol": 0.487, "RPBE": 0.495}, {"member": "Ru", "r²SCAN+rVV10": 0.622, "PBEsol": 0.638, "RPBE": 0.613}, {"member": "W", "r²SCAN+rVV10": 0.652, "PBEsol": 0.66, "RPBE": 0.659}], "agreement": {"margin": 0.02, "all methods": {"on_each_member's_sign": {"agree": 4, "disagree": 0}, "on_each_pair's_order": {"agree": 6, "disagree": 0}}, "PBEsol against r²SCAN+rVV10": {"on_each_member's_sign": {"agree": 4, "disagree": 0}, "on_each_pair's_order": {"agree": 6, "disagree": 0}, "mean_difference": 0.0163, "mean_absolute_difference_as_percent_of_the_mean_size": 3.2, "mean_absolute_difference_in_changes_between_members_as_percent_of_their_mean_size": 4.2}, "RPBE against r²SCAN+rVV10": {"on_each_member's_sign": {"agree": 4, "disagree": 0}, "on_each_pair's_order": {"agree": 6, "disagree": 0}, "mean_difference": -0.00225, "mean_absolute_difference_as_percent_of_the_mean_size": 4.4, "mean_absolute_difference_in_changes_between_members_as_percent_of_their_mean_size": 19.5}}}, {"quantity": "adsorption energy, in eV", "methods_and_checks": ["Plane-wave PAW in the DFT code. Sites and paths were searched on a learned potential that was corrected to each member's first method, and were converged in every semilocal one, while any hybrid's values are single points. An adsorption energy is from the clean slab and the free atom, and is negative where the atom binds. Against 26 measured adsorption energies of metal atoms, nearly all on metals, r²SCAN+rVV10's median error is 26% (0.53 eV; always guessing the measured median gives 15%), and it binds too strongly in 21. That misses our mark of 10%."], "members": [{"member": "Cu", "r²SCAN+rVV10": -4.118, "PBEsol": -3.997, "RPBE": -3.28}, {"member": "Mo", "r²SCAN+rVV10": -4.419, "PBEsol": -5.359, "RPBE": -4.297}, {"member": "Ru", "r²SCAN+rVV10": -6.639, "PBEsol": -7.44, "RPBE": -6.149}, {"member": "W", "r²SCAN+rVV10": -6.047, "PBEsol": -6.759, "RPBE": -5.666}], "agreement": {"margin": 0.02, "all methods": {"on_each_member's_sign": {"agree": 4, "disagree": 0}, "on_each_pair's_order": {"agree": 6, "disagree": 0}}, "PBEsol against r²SCAN+rVV10": {"on_each_member's_sign": {"agree": 4, "disagree": 0}, "on_each_pair's_order": {"agree": 6, "disagree": 0}, "mean_difference": -0.583, "mean_absolute_difference_as_percent_of_the_mean_size": 12.1, "mean_absolute_difference_in_changes_between_members_as_percent_of_their_mean_size": 35.6}, "RPBE against r²SCAN+rVV10": {"on_each_member's_sign": {"agree": 4, "disagree": 0}, "on_each_pair's_order": {"agree": 6, "disagree": 0}, "mean_difference": 0.458, "mean_absolute_difference_as_percent_of_the_mean_size": 8.6, "mean_absolute_difference_in_changes_between_members_as_percent_of_their_mean_size": 24.6}}}]}